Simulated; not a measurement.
{"step": "CH3NH2* → CH2NH2* + H*", "face": "CsCl-type RuSi(110)", "about": "Part of a network of reactions for the thermal atomic layer deposition of RuSi on itself. The slab was cut from the crystal at rev-vdW-DF2's lattice (a = 2.931 Å), and is 6.3 Å thick, with its lowest 50% of atoms held and Ru and Si outermost. In rev-vdW-DF2 it had the lowest surface energy of 8 endings of 5 low-index faces that aren't polar, each in its smallest cell, at chemical potentials midway between those of the film's equilibria with its two neighbouring solids. In rev-vdW-DF2's tests of this slab with Cl, CO and an adatom, a finer k-mesh than the energies' moved an energy of adsorption by up to 0.03 eV (1.5%), a wider cell (where the site was the same) by 0.02 eV (1.1%), and more held layers by 0.04 eV (2.2%), where the percentages are of those energies' mean size. The film is taken to be this form of the crystal, though it may grow in another, or be amorphous.", "method": "Plane-wave PAW DFT in our DFT code. rev-vdW-DF2 made the structures and vibrations, from starts that learned potentials proposed, and r²SCAN+rVV10, optB88-vdW and RPBE are single points on those structures. optB88-vdW is close kin to rev-vdW-DF2, so their agreement shows little, and RPBE has no dispersion, so it binds large fragments too weakly. A star marks what is adsorbed. Each fragment is alone in its cell on a clean face, where a film that grows is crowded and rough. Energies are electronic, with no zero-point energy unless they say so. The slab is Ru32Si32, with its lowest 32 atoms held, in a cell of 0.97 nm² by 22.5 Å, with a dipole correction. Its k-mesh is 2×2 shifted for structures and 3×3 for energies, which are extrapolated from a Gaussian smearing of 0.2 eV. Each energy had a search for lower electronic states. rev-vdW-DF2's also tested for a magnet, and the other methods have spin only where it found one. Wavenumbers are with the slab held still, so by the reduced mass the stretch of a bond to one of its atoms is too low, by up to about half where that atom is much the lighter. Reactants and products are each at their lowest found, and apart, from runs that aren't among those timed here. Free molecules and solids were relaxed in rev-vdW-DF2 too, in cells and meshes of their own, and each method has one cutoff for them and the slab. Atoms count as bonded within 1.22 times the sum of their covalent radii plus 0.1 Å, and hollows of different stacking aren't told apart.", "search": "The learned potential PET-MAD began 18 scans and 40 guesses with the bonds half made, and refined the lowest, which it also tried at 24 other places. Another learned potential climbed from 32 copies of the lowest tops. DFT tried 2 of the lowest paths, and a lower one may exist. Moves between sites and conformers are taken to be faster than the step. One calculator jumped between all these structures, which is the likely cause of any warning on its trajectory's energy.", "known_errors": ["Against 15 barriers of small molecules on Ru, Rh, Ir and NiAl, derived from measurements (three are those of functionals that match molecular beams, one of them RPBE), the mean absolute error was 0.41 eV (46% of the mean size) in rev-vdW-DF2, 0.50 (55%) in r²SCAN+rVV10, 0.35 (39%) in optB88-vdW and 0.16 (18%) in RPBE. On average rev-vdW-DF2 put the 7 from the gas 0.56 eV (77%) too low, the 5 splittings on the surface 0.29 eV (31%) too low and the 3 recombinations 0.28 eV (22%) too high. In rev-vdW-DF2, 29 differences between them of over 0.2 eV (0.87 on average) were 58% off, and 86% had the right sign. So rev-vdW-DF2 missed our pass mark (0.2 eV and 25%, with differences under 50% off and 85% right in sign). RPBE met it. Trends between faces are barely tested. No measured case had a halogen, a precursor or a large ligand, or was on Mo or a silicide.", "A random 162 steps were searched again on PET-MAD alone, about three times as hard and from another seed. In rev-vdW-DF2 its top was over 0.1 eV lower (about 14% of a typical barrier) in 24, and that much higher in 11. Only 10 of the lower ones were converged saddles that lead to the products, and those were at most 0.5 eV lower.", "As a test of the program alone, VASP made r²SCAN+rVV10 single points on the same structures for 1099 steps of smaller fragments without spin. Its barriers differed from our DFT code's by a mean 0.004 eV (0.6% of their mean size), and by at most 0.03."], "outcome": "The top is a saddle that was converged on DFT's forces, with a negative curvature along its mode. DFT relaxations from its two sides gave the structures before and after it. Those could stop at 0.05 eV/Å, so either may be a shelf and no true minimum.", "top_above_the_reactants_eV": {"rev-vdW-DF2": 1.22, "r²SCAN+rVV10": 1.27, "optB88-vdW": 1.33, "RPBE": 1.42, "range": "0.20 eV, 15% of their mean size (0.11 eV without RPBE)"}, "top_above_the_free_molecule_eV": {"rev-vdW-DF2": 0.05, "r²SCAN+rVV10": -0.01, "optB88-vdW": 0.18, "RPBE": 0.92, "range": "0.93 eV, 321% of their mean size (0.19 eV without RPBE)", "signs": "too near zero to tell"}, "reaction_energy_eV": {"rev-vdW-DF2": 0.53, "r²SCAN+rVV10": 0.6, "optB88-vdW": 0.61, "RPBE": 0.77, "range": "0.24 eV, 38% of their mean size (0.08 eV without RPBE)", "signs": "agree"}, "rates": {"about": "By transition-state theory, at kT/h over the highest in free energy of the top and the two sides, with no tunnelling, diffusion or count of equivalent paths. Where two fragments meet, a constant is per site, and is to be multiplied by both coverages. The adsorbate's atoms vibrate harmonically on a rigid slab, with imaginary modes and those under 50 cm⁻¹ raised to that, which understates the entropy of what is loosely bound.", "°C": [200, 300, 400], "forward": {"rev-vdW-DF2_zero_point_change_to_the_top_eV": -0.16, "rev-vdW-DF2_prefactor_over_the_top_at_300_°C_per_s": "1.1e+12", "log10_rate_constant_per_s": {"rev-vdW-DF2": [0.7, 2.8, 4.2], "r²SCAN+rVV10": [0.2, 2.3, 3.8], "optB88-vdW": [-0.5, 1.7, 3.3], "RPBE": [-1.4, 1.0, 2.7], "range": [2.1, 1.8, 1.5], "range_without_RPBE": [1.2, 1.1, 0.9]}}, "backward": {"rev-vdW-DF2_zero_point_change_to_the_top_eV": 0.0, "rev-vdW-DF2_prefactor_over_the_top_at_300_°C_per_s": "4.9e+12", "log10_rate_constant_per_s": {"rev-vdW-DF2": [5.4, 6.7, 7.6], "r²SCAN+rVV10": [5.5, 6.8, 7.7], "optB88-vdW": [4.9, 6.3, 7.3], "RPBE": [5.8, 7.0, 7.8], "range": [0.9, 0.7, 0.5], "range_without_RPBE": [0.6, 0.5, 0.4]}}, "from_the_gas": {"about": "Of an ideal gas that is trapped at every collision, and then either leaves or takes this step, on 15 sites a nm².", "collisions_per_site_and_s_at_10_Pa": [14000.0, 13000.0, 12000.0], "log10_chance_per_collision": {"rev-vdW-DF2": [-4.6, -4.5, -4.4], "r²SCAN+rVV10": [-3.9, -3.9, -3.9], "optB88-vdW": [-5.9, -5.6, -5.3], "RPBE": [-13.8, -12.1, -10.9], "range": [9.9, 8.2, 7.0], "range_without_RPBE": [2.0, 1.7, 1.4]}}}, "in_rev-vdW-DF2": {"apart": {"CH3NH2*": "N to 1 Ru", "CH2NH2*": "C to 1 Ru; N to 1 Ru", "H*": "H to 1 Ru"}, "along_the_path": {"before": {"eV_against_the_top_on_the_structures_mesh": -1.19, "parting_C1–H4_Å": 1.1, "bonded": "N to 1 Ru"}, "top": {"eV_against_the_top_on_the_structures_mesh": 0.0, "parting_C1–H4_Å": 1.61, "bonded": "C to 1 Ru; H to 1 Ru; N to 1 Ru"}, "after": {"eV_against_the_top_on_the_structures_mesh": -0.38, "parting_C1–H4_Å": 2.65, "bonded": "C to 1 Ru; H to 2 Ru and 1 Si; N to 1 Ru"}}, "at_the_top": {"bonds_to_the_slab_Å": {"C1–Ru(s)": [2.29], "H4–Ru(s)": [1.64], "N5–Ru(s)": [2.23]}, "own_bonds_Å": {"C1–H2": 1.1, "C1–H3": 1.1, "C1–N5": 1.49, "N5–H6": 1.02, "N5–H7": 1.02}, "bader_charge_e": -0.03, "bader_charges_e": {"C1": 0.15, "H2": 0.04, "H3": 0.03, "H4": -0.03, "N5": -0.97, "H6": 0.37, "H7": 0.38}, "work_function_eV": {"clean": 5.14, "with_it": 4.04}, "d_band_centre_of_the_bonded_atoms_when_clean_eV": -1.33, "largest_move_of_a_slab_atom_Å": 0.2, "wavenumbers_cm-1": "824i 123 166 192 325 359 490 557 785 921 1009 1023 1186 1267 1430 1565 1962 2949 3021 3341 3416", "structure_Å": "C1 0.00 0.00 2.19; H2 0.97 -0.48 2.34; H3 -0.17 0.66 3.05; H4 -0.43 1.34 1.41; N5 -1.06 -1.04 2.10; H6 -1.95 -0.70 2.49; H7 -0.80 -1.88 2.64; Ru(s) 0.25 0.76 0.04; Ru(s) -1.38 -1.57 -0.05"}}, "notes": ["No barrier was sought between the gas and its adsorbed state."], "run_times": ["a search for a fragment's poses with the learned potential PET-MAD (71 atoms): 81 s on 16 vCPUs (AMD EPYC).", "a search for a step's saddles with the learned potential PET-MAD (71 atoms): 645 s on 16 vCPUs (AMD EPYC).", "rev-vdW-DF2 search for a saddle and its ends in our DFT code, with the learned potential PET-MAD choosing the steps (71 atoms): 677 s on 16 vCPUs (AMD EPYC).", "rev-vdW-DF2 relaxation of a slab in our DFT code (64 atoms): 22 s on 16 vCPUs (AMD EPYC).", "rev-vdW-DF2 single point on a slab in our DFT code, with a search for lower electronic states, 3 runs (64 to 71 atoms): 13 to 132 s each on 16 vCPUs (AMD EPYC).", "r²SCAN+rVV10 single point on a slab in our DFT code, with a search for lower electronic states, 2 runs (64 to 71 atoms): 57 to 95 s each on 16 vCPUs (AMD EPYC).", "optB88-vdW single point on a slab in our DFT code, with a search for lower electronic states, 2 runs (64 to 71 atoms): 25 to 73 s each on 16 vCPUs (AMD EPYC, Intel Xeon).", "RPBE single point on a slab in our DFT code, with a search for lower electronic states, 2 runs (64 to 71 atoms): 15 to 109 s each on 16 vCPUs (AMD EPYC, Intel Xeon).", "searches for saddles and their ends with a learned potential, and not DFT (71 atoms): 5 s on one shared H100.", "rev-vdW-DF2 force constants of an adsorbate by finite differences in our DFT code, 2 runs (71 atoms): 465 to 555 s each on 16 vCPUs (Intel Xeon)."]}